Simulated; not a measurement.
{"formula": "Rh2Ir3Cu", "space_group": "C2/c", "property": "electric field gradients and quadrupole couplings", "method": {"name": "r²SCAN", "program": "dft", "known_error": "These runs use's own PAW data, which differ from the ground state's."}, "notes": ["The gradients are for atoms at rest. Vzz is the tensor's principal value of largest size. A coupling is the size of eQVzz/h, for the isotope's tabulated quadrupole moment Q (Stone, IAEA, INDC(NDS)-0833, 2021). A site's number counts its element's sites in the structure's order.", "Spin–orbit coupling is left out, which can move the gradients at and beside Ir. In our tests it moved some heavy elements' by next to nothing, and Bi's in Bi₂Se₃ by over half."], "caution": "Some of these results are doubtful; see the notes after them.", "structure": {"cell": {"a": 13.178, "b": 5.372, "c": 4.655, "beta": 90.14}, "sites": [["Rh", "8f", 0.1666, 0.1261, 0.0831], ["Ir", "4e", 0, 0.3917, 0.25], ["Ir", "8f", 0.1658, 0.375, 0.5777], ["Cu", "4e", 0, 0.8898, 0.25]], "relaxed_in": "r²SCAN", "starting_structure": "a calculated one from the Alexandria database"}, "values": {"sites": {"Rh": {"Vzz_1e21_V_per_m2": 1.71, "asymmetry": 0.53}, "Ir1": {"Vzz_1e21_V_per_m2": 7.07, "asymmetry": 0.47, "Vzz_axis": "along c", "isotope": "191Ir", "quadrupole_coupling_size_MHz": 139, "highest_NQR_line_MHz": 72.3}, "Ir2": {"Vzz_1e21_V_per_m2": 3.11, "asymmetry": 0.93, "Vzz_axis": "along its bonds to Ir and Rh", "isotope": "191Ir", "quadrupole_coupling_size_MHz": 61.4, "highest_NQR_line_MHz": 34.8}, "Cu": {"Vzz_1e21_V_per_m2": 1.24, "asymmetry": 0.45, "isotope": "63Cu", "quadrupole_coupling_size_MHz": 6.59, "highest_NQR_line_MHz": 3.41}}}, "ground_state": {"method": "r²SCAN", "program": "dft", "energy_above_hull_meV_per_atom": 59, "magnetic_order": "none"}, "notes_on_the_results": {"notes": ["At Ir2, a coarser mesh of k-points changes the gradient by 7%.", "By Löwdin's projections in the DFT code, Ir1's d orbitals hold 7.88 electrons, and dxy + dx²−y² − (dxz + dyz)/2 − dz² is +0.12, with z along the axis of Vzz; Ir2's d orbitals hold 7.86 electrons, and dxy + dx²−y² − (dxz + dyz)/2 − dz² is +0.10, with z along the axis of Vzz. These counts move charge from anions to cations, so they compare only between sites with like neighbours, and to about 0.03 electron. A positive imbalance makes Vzz more positive, but uneven p orbitals, which aren't counted, often outweigh it.", "The gradient at Ir1 and Ir2 is less sure than the known error says.", "At Rh and Cu, a coarser mesh of k-points may change the gradient by up to a quarter, or by 0.04 × 10²¹ V/m² where it is small.", "Where the asymmetry is near 1, Vzz's sign and axis say little."]}, "run_times": {"this_property": ["r²SCAN single point with electric field gradients (12 atoms, 1,188 k-points): 84 s on 16 vCPUs (Intel Xeon).", "r²SCAN single point with electric field gradients on a coarser k-mesh as a check (12 atoms, 540 k-points): 2.0 min on 4 vCPUs (Intel Xeon).", "r²SCAN single point (12 atoms, 540 k-points): 24 s on 16 vCPUs (Intel Xeon).", "Together these used 37 vCPU-minutes."]}}